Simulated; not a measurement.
{"formula": "CsReF6", "space_group": "R-3", "property": "band gap and magnetic moments under pressure", "method": {"name": "r²SCAN, from cells of slightly less and more volume with the shape and atoms relaxed, at 0 K", "program": "dft", "known_error": "In our tests of r²SCAN on nine mostly stiff crystals without moments, the gap's dE/d ln V was on average 1.0 eV from the measured one and its dE/dP 7 meV per GPa, though a soft crystal's error per GPa can be many times that, and those tests say nothing of a magnet's slopes."}, "notes": ["The slopes leave out spin–orbit coupling, which can change them.", "The remaining notes are on the crystal's structure and ground state.", "The magnetic orders were compared without spin–orbit coupling, which is strong on Re, and can change which is lowest.", "r²SCAN can choose the wrong magnetic order, or give one to a crystal that really has none."], "caution": "Some of these results are doubtful; see the notes after them.", "structure": {"cell": {"a": 7.857, "c": 8.057}, "sites": [["Cs", "3a", 0, 0, 0], ["Re", "3b", 0, 0, 0.5], ["F", "18f", 0.0501, 0.2146, 0.639]], "relaxed_in": "r²SCAN", "starting_structure": "a measured one from the Crystallography Open Database"}, "values": {"gap_slope_with_pressure_meV_per_GPa": -41.8, "gap_slope_with_log_volume_eV": 0.58, "least_direct_gap_slope_with_log_volume_eV": 0.47, "log_moment_slope_with_log_volume": 0.0, "hydrostatic_bulk_modulus_GPa": 13.8}, "ground_state": {"method": "r²SCAN", "program": "dft", "energy_above_hull_meV_per_atom": 0, "band_gap_eV": 0.49, "band_gap_with_spin_orbit_eV": 0.45, "magnetic_order": "ferromagnetic", "kind_of_order_is_decided_in_this_method": false}, "notes_on_the_results": {"notes": ["With 2% less and more volume (steps of 0.02 in ln V), and the shape and atoms relaxed, in the same magnetic order, the pressure changes by +0.30 and −0.25 GPa, which is a bulk modulus of 13.8 GPa. Each 1% of volume changes a by 0.33% and c by 0.35%.", "The r²SCAN gap changes by −12 meV when squeezed and by +12 meV when stretched, so dE/d ln V is 0.58 eV and dE/dP is −41.8 meV per GPa.", "The least direct gap changes by −9 meV when squeezed and by +9 meV when stretched, so its dE/d ln V is 0.47 eV and its dE/dP is −33.8 meV per GPa.", "The integral of the spin density's size, which is 0.26 μB per atom, changes by 0.00% when squeezed and by 0.00% when stretched, so d ln m/d ln V is 0.00. The net moment doesn't change.", "A slope of under 1 eV in the volume is within the method's error, so even its sign is unsure.", "The remaining notes are on the crystal's structure and ground state.", "The magnetic order is undecided, since the lowest states are too close to rank with confidence.", "A distortion to a lower symmetry strains the crystal by up to 2.9% and shifts atoms by up to 0.09 Å, which is averaged out in the structure that is given.", "Without a U, the gap in r²SCAN of a compound with moments on an open d shell can be several times too narrow."]}, "run_times": {"this_property": ["r²SCAN relaxation in a fixed cell, 11 runs (8 atoms, 320 k-points, spin-polarised): from 20 s (1 step) to 70 s (8 steps) on 16 vCPUs (AMD EPYC), summing to 7.8 min.", "r²SCAN single point with band energies, 3 runs (8 atoms, 320 k-points, bands at 108 k-points, spin-polarised): 15 to 21 s each on 16 vCPUs (AMD EPYC), summing to 54 s.", "Together these used 2.3 vCPU-hours."]}}